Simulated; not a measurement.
{"formula": "Gd2CCl2", "space_group": "P-3m1", "property": "magnetocrystalline anisotropy and orbital moments", "method": {"name": "r²SCAN with spin–orbit coupling, in the projected form, by second variation, and then self-consistently", "program": "dft", "known_error": "On insulators of Gd and Eu in our tests, the results that passed our checks missed the measured anisotropy by up to 0.4 meV for each such atom. r²SCAN has no unique form for spins that can tilt. On 60 random magnets with small cells, in the DFT code but with older PAW data and coarser k-meshes, the spin–orbit part in its multicollinear form, which we trust less, differed from the projected form's by a median of 21%, and had the other sign for 6."}, "notes": ["These values belong to the calculated collinear order, which may well not be the real one, and another order would have others.", "A half-filled f shell has next to no orbital moment, so its own anisotropy is small. In our tests on gadolinium and on compounds of it and of europium, the results that passed our checks missed the measured anisotropy by up to 0.4 meV for each such atom in insulators, in r²SCAN, and by up to 1.8 in metals, in PBEsol.", "The anisotropy is for 0 K, and includes the dipolar energy. We haven't tested the orbital moments against measurements.", "The remaining notes are on the crystal's structure and ground state.", "r²SCAN+rVV10 can choose the wrong magnetic order, or give one to a crystal that really has none."], "caution": "The crystal's structure or ground state is in some doubt; see the notes after the results.", "values": {"anisotropy_constant_MJ_per_m3": 0.17, "anisotropy_energy_meV_per_magnetic_atom": 0.059, "easy_axis": "a", "hard_axis": "[0.50 1 −0.09]", "direction_is_clear_of_the_known_error": false, "orbital_moments_μB": {"spins along a": {"Gd": 0.011}, "spins along [0.35 0.70 1]": {"Gd": 0.01}}}, "structure": {"cell": {"a": 3.751, "c": 9.214}, "sites": [["Gd", "2d", "1/3", "2/3", 0.1486], ["C", "1a", 0, 0, 0], ["Cl", "2d", "1/3", "2/3", 0.6617]], "relaxed_in": "r²SCAN+rVV10", "starting_structure": "a measured one from the Crystallography Open Database"}, "ground_state": {"method": "r²SCAN+rVV10", "program": "dft", "energy_above_hull_meV_per_atom": 13, "magnetic_order": "antiferromagnetic", "kind_of_order_is_decided_in_this_method": false}, "notes_on_the_results": {"notes": ["In the calculated order, spins are opposed in 1/3 of the Gd–Gd pairs at 3.49 Å and in 2/3 at 3.75 Å. The real crystal's pattern can be another.", "Spin–orbit coupling is added to the collinear state by second variation, and then self-consistently. In r²SCAN the spin moments within atomic spheres are Gd ±6.95 μB. Without spin–orbit coupling, and on a rough k-mesh, the gap is about 1.0 eV. With the coupling, the narrowest in the self-consistent runs is 0.99 eV.", "The easiest direction comes out as a. Spins along [0.35 0.70 1] cost 0.059 meV per magnetic atom more, and along [0.50 1 −0.09], the hardest, 0.379. The barrier between the first two is K = 0.168 MJ/m³, to within about 0.002 from the k-points and their smearing. K is less than semilocal functionals can miss by for half-filled f shells, so which direction is easier isn't settled. The order has less symmetry than the crystal, and this is for the domain whose spins are reversed by the shortest step along [110] and kept by that along a.", "In meV per magnetic atom, the energy along [0.35 0.70 1] less that along a is made of +0.0263 from spin–orbit coupling in second variation, −0.0005 from making it self-consistent and +0.0332 from the dipolar fields between the atoms (without a sample's shape). Half the change in each element's spin–orbit energy is Gd +0.0254, C −0.0003, Cl +0.0023. That splits what two elements cause together equally between them, and would add up to the first part if second order were exact.", "Orbital moments are means over a site's atoms, projected on orthogonalised (Löwdin) atomic orbitals, in second variation, and positive where parallel to the atom's spin.", "The dipolar part is summed over the spin density of the run without spin–orbit coupling. It leaves out each atom's field on itself, taking an atom to be all the points that lie nearest to it. With touching spheres as the atoms, it would be +0.0334 meV per magnetic atom, in place of +0.0332.", "In its projected form, r²SCAN sees the spin density only along the direction that is being tested, so a tilt of the spins away from that direction has no exchange field.", "The finest k-mesh has 288 points, with a smearing of 0.05 eV. The directions are compared by their free energies at that smearing. The PAW data and the cutoff, of 429 eV, are the defaults of the DFT code.", "The remaining notes are on the crystal's structure and ground state.", "The magnetic order is undecided, since the lowest states are too close to rank with confidence.", "The gap depends on the order: in r²SCAN+rVV10 and on the same k-points, another state, with a net moment of 14.0 μB per formula unit, has a gap that is 0.40 eV narrower.", "At its size, the gap in r²SCAN+rVV10 is typically 20 to 40% too narrow, by our tests, and can be under half the real one."]}, "run_times": {"this_property": ["r²SCAN single point (10 atoms, 36 k-points, spin-polarised): 9 s on 16 vCPUs (Intel Xeon).", "NumPy and SciPy, dipolar sum over the spin density: 4 s on 16 vCPUs (Intel Xeon).", "r²SCAN single point with force-theorem magnetic anisotropy, continued from the converged state, 2 runs (10 atoms, 36 k-points, spin-polarised): 20 s and 69 s (288-point k-mesh for the non-self-consistent bands) on 16 vCPUs (Intel Xeon).", "r²SCAN+SOC single point, 4 runs (10 atoms, 288 k-points, non-collinear): 70 to 91 s each on 16 vCPUs (Intel Xeon), summing to 5.5 min.", "Together these used 1.9 vCPU-hours."]}}